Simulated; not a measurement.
{"case": "Ge in place of Al or Ga at the interface of AlAs on GaAs(001)", "method": "The results below are calculated by density functional theory, and not measured. Each follows the name of its functional. The learned potential PET-MAD relaxed 72 starting structures. From its lowest and displacements of the best, r²SCAN in our DFT code (PAW, 500 eV, Gaussian smearing of 0.1 eV) relaxed 18 to 0.02 eV/Å on a shifted 3×3 k-mesh, and gave the listed sites' values on 7×7. The cell keeps the clean superlattice's size. HSE06, also in our DFT code, ran on the whole cell at r²SCAN's structures. Its value is its difference from r²SCAN on 2×2, added to r²SCAN's. Taking that on 2×2 with another shift instead moves the energies and shifts that are given by up to 0.01 eV. Band edges are the bulk crystal's in the same functional, placed in the cell by the potential at its atoms. For the lower density, only each region's lowest site, and any undistorted rival of a distorted one, were relaxed again by r²SCAN in a wider cell, with spin where they had it and values on 4×4. The meshes leave a change of under about 0.03 eV between the densities unresolved. A site has spin only where a moment is given. Nothing has spin–orbit coupling.", "check_against_measurements": "Eight partition energies, of B, P and As between Si or Ge and SiGe and of Be and Zn at junctions on GaAs and InP, were compared with values worked out from measured concentrations, after scaling to the measured alloy where that differed. r²SCAN had the preferred side right in all eight and missed them by 0.05 eV (root mean square), and HSE06 by 0.07 eV, against 0.12 eV for guessing no preference. Arsenic was tested only against Ge, and the values on Si are means over two ordered alloys, of which that with 25% Ge gave P no preference. No measurement tested the segregation energies to the interface itself, the shifts, the offsets, any interstitial, any other dopant or host, or any other sort of junction.", "numerical_checks": "In 13 cases at such junctions, r²SCAN single points in VASP came within 0.02 eV of our DFT code's for one segregation energy each and any shift, and a finer k-mesh moved those by up to 0.02 eV. A longer search found no lower site for that energy. In eight more, with Li, Na, Cu, Br, Tl, Pb, Sc and Cd, r²SCAN in VASP came within 0.03 eV.", "limits": "This is one ordered interface at 0 K, with one dopant atom in each cell. It has no steps, dislocations, vacancies, clusters or second phases, which can dominate a real sample, and nothing tests whether so much of the dopant would dissolve.", "interface": "Calculated figures here are r²SCAN's, unless another method is named. The cell is a coherent (001) superlattice of 28 Å of GaAs and 28 Å of AlAs, in the zinc-blende structure, at r²SCAN's lattice constant of GaAs (a = 5.667 Å). The AlAs is compressed by 0.2% in the plane. The two crystals share a plane of As at each interface, which is counted with the crystal below it. The atoms and the period were relaxed in r²SCAN from the ideal lattice's sites. No intermixed or stepped interface was tried, and there are no dislocations.", "definitions": "The segregation energy is that of the cell with Ge on the lowest site found at the interface, less that with it on the lowest found in one side's interior, both in place of Al or Ga. It is negative where the dopant prefers the interface, which reaches from about 4.5 Å under the boundary to 3.6 Å over it. The boundary is the height at which GaAs, below, meets AlAs. The energies in sites count from that lowest site at the interface. Every cell is neutral and has one dopant, so in an interior too the dopants form a sheet. Its carriers can pass to the other side, 1 to 2 nm away, so that reference isn't a bulk crystal's at a set Fermi level. The shift is the rise that the dopant gives to the bands of AlAs against those of GaAs, from the electrostatic potential at each side's deep atoms, followed along its slope to the boundary. Only one of the cell's two interfaces is doped. An offset is the edge of AlAs less that of GaAs. Sites that replace different atoms are compared at the chemical potentials that the crystals GaAs and AlAs set. It wasn't tried in place of As or as an interstitial, where it may lie lower.", "dopant_density_in_1e14_per_cm2": 1.56, "segregation_energy_eV": {"from the interior of GaAs": {"r2SCAN": -0.03, "HSE06": -0.03}, "from the interior of AlAs": {"r2SCAN": -0.01, "HSE06": 0.0}}, "band_offset_shift_eV": {"r2SCAN": null, "HSE06": null}, "lowest_site_at_the_interface": {"relaxed_in": "r2SCAN", "place": "the first atomic layer of AlAs", "sort": "in place of Al", "height_over_the_boundary_A": 1.4, "neighbours": "4 As at 2.53 to 2.54 Å", "replaces_atom": 81}, "partition_energy_eV": {"inside AlAs less inside GaAs": {"r2SCAN": -0.02, "HSE06": -0.03}}, "band_offsets_eV": {"r2SCAN": {"clean": {"valence": -0.5, "conduction": 0.34}}, "HSE06": {"clean": {"valence": -0.5, "conduction": 0.22}}}, "at_a_lower_density_in_r2SCAN": {"dopant_density_in_1e14_per_cm2": 0.78, "segregation_energy_eV": {"from the interior of GaAs": 0.04, "from the interior of AlAs": -0.01}, "band_offset_shift_eV": null, "neighbours_at_the_interface": "4 As at 2.52 to 2.53 Å"}, "sites": [{"relaxed_in": "r2SCAN", "place": "the interior of GaAs", "sort": "in place of Ga", "height_over_the_boundary_A": -15.6, "neighbours": "4 As at 2.53 Å", "replaces_atom": 33, "counts_as_the_interface": false, "energy_eV": {"r2SCAN": 0.03, "HSE06": 0.03}}, {"relaxed_in": "r2SCAN", "place": "the eighth atomic layer of GaAs", "sort": "in place of Ga", "height_over_the_boundary_A": -9.9, "neighbours": "4 As at 2.53 Å", "replaces_atom": 49, "counts_as_the_interface": false, "energy_eV": {"r2SCAN": 0.03}}, {"relaxed_in": "r2SCAN", "place": "the fourth atomic layer of GaAs", "sort": "in place of Ga", "height_over_the_boundary_A": -4.3, "neighbours": "4 As at 2.53 Å", "replaces_atom": 65, "counts_as_the_interface": true, "energy_eV": {"r2SCAN": 0.05}, "band_offset_shift_eV": {"r2SCAN": null}}, {"relaxed_in": "r2SCAN", "place": "the second atomic layer of GaAs", "sort": "in place of Ga", "height_over_the_boundary_A": -1.4, "neighbours": "4 As at 2.53 Å", "replaces_atom": 73, "counts_as_the_interface": true, "energy_eV": {"r2SCAN": 0.03, "HSE06": 0.03}, "band_offset_shift_eV": {"r2SCAN": null, "HSE06": null}}, {"relaxed_in": "r2SCAN", "place": "the first atomic layer of AlAs", "sort": "in place of Al", "height_over_the_boundary_A": 1.4, "neighbours": "4 As at 2.53 to 2.54 Å", "replaces_atom": 81, "counts_as_the_interface": true, "energy_eV": {"r2SCAN": 0.0, "HSE06": 0.0}, "band_offset_shift_eV": {"r2SCAN": null, "HSE06": null}}, {"relaxed_in": "r2SCAN", "place": "the interior of AlAs", "sort": "in place of Al", "height_over_the_boundary_A": 12.8, "neighbours": "4 As at 2.54 Å", "replaces_atom": 113, "counts_as_the_interface": false, "energy_eV": {"r2SCAN": 0.01, "HSE06": 0.0}}], "change_in_an_electrons_potential_energy": {"about": "In r²SCAN, with the dopant on that lowest site: the median over the other atoms in slices of 4 Å, against the deep atoms of GaAs.", "height_over_the_boundary_A": [-25, -22, -18, -14, -10, -6, -2, 1, 6, 10, 14, 18, 22, 26, 28], "eV": [0.0, 0.0, 0.0, 0.0, 0.0, -0.01, -0.05, -0.07, -0.03, 0.0, 0.0, 0.0, 0.0, 0.0, 0.0]}, "why_null": ["For r²SCAN's shift, HSE06's shift, the lower density's shift and a shift in sites: the doped cell has a partly filled band or bent bands, so that the shift depends on where it's read."], "structures": {"about": "Cartesian positions in Å, both relaxed in r²SCAN. The doped one has the lowest site at the interface, and began from PET-MAD's relaxed structure. Atoms count from 1.", "cell": [[8.0147, 0.0, 0.0], [0.0, 8.0147, 0.0], [0.0, 0.0, 56.7718]], "boundary_z": 27.62, "clean": ["Ga -0.001 -0.002 0.704", "Ga -0.001 4.006 0.704", "Ga 4.006 -0.002 0.704", "Ga 4.007 4.006 0.704", "As 2.003 -0.002 2.121", "As 2.003 4.005 2.121", "As 6.010 -0.002 2.120", "As 6.010 4.005 2.121", "Ga 2.002 2.001 3.537", "Ga 2.002 6.009 3.536", "Ga 6.009 2.002 3.537", "Ga 6.010 6.009 3.536", "As -0.002 2.002 4.952", "As -0.002 6.009 4.953", "As 4.005 2.003 4.953", "As 4.006 6.010 4.952", "Ga -0.002 -0.002 6.369", "Ga -0.003 4.005 6.369", "Ga 4.004 -0.001 6.369", "Ga 4.004 4.007 6.369", "As 2.001 0.000 7.786", "As 2.001 4.007 7.786", "As 6.008 0.000 7.785", "As 6.008 4.008 7.785", "Ga 1.999 2.004 9.203", "Ga 2.000 6.011 9.202", "Ga 6.006 2.004 9.202", "Ga 6.007 6.011 9.202", "As -0.005 2.006 10.618", "As -0.004 6.013 10.618", "As 4.003 2.006 10.619", "As 4.004 6.014 10.618", "Ga -0.006 0.002 12.034", "Ga -0.006 4.010 12.035", "Ga 4.001 0.003 12.035", "Ga 4.001 4.011 12.035", "As 1.997 0.006 13.452", "As 1.998 4.013 13.452", "As 6.005 0.006 13.451", "As 6.005 4.013 13.451", "Ga 1.996 2.009 14.869", "Ga 1.997 6.017 14.868", "Ga 6.003 2.010 14.867", "Ga 6.005 6.017 14.868", "As -0.009 2.012 16.284", "As -0.007 6.018 16.284", "As 4.000 2.010 16.284", "As 4.001 6.019 16.284", "Ga -0.007 0.007 17.700", "Ga -0.007 4.015 17.701", "Ga 4.000 0.007 17.702", "Ga 4.000 4.014 17.700", "As 1.996 0.008 19.118", "As 1.997 4.015 19.118", "As 6.005 0.008 19.117", "As 6.003 4.016 19.117", "Ga 1.999 2.011 20.534", "Ga 1.999 6.019 20.534", "Ga 6.005 2.012 20.533", "Ga 6.006 6.020 20.534", "As -0.005 2.010 21.950", "As -0.005 6.018 21.950", "As 4.003 2.010 21.950", "As 4.003 6.017 21.951", "Ga -0.002 0.006 23.367", "Ga -0.002 4.014 23.366", "Ga 4.005 0.006 23.367", "Ga 4.005 4.013 23.367", "As 2.002 0.004 24.782", "As 2.001 4.011 24.782", "As 6.009 0.003 24.782", "As 6.009 4.012 24.782", "Ga 2.006 2.007 26.199", "Ga 2.006 6.014 26.198", "Ga 6.014 2.007 26.198", "Ga 6.013 6.014 26.199", "As 0.002 2.005 27.621", "As 0.003 6.012 27.620", "As 4.010 2.005 27.621", "As 4.009 6.013 27.621", "Al 0.005 0.001 29.037", "Al 0.005 4.009 29.037", "Al 4.012 0.001 29.038", "Al 4.012 4.008 29.037", "As 2.008 -0.002 30.459", "As 2.008 4.005 30.459", "As 6.016 -0.002 30.459", "As 6.016 4.006 30.459", "Al 2.010 2.001 31.881", "Al 2.010 6.008 31.881", "Al 6.017 2.002 31.881", "Al 6.017 6.009 31.881", "As 0.006 2.000 33.304", "As 0.006 6.007 33.303", "As 4.014 1.999 33.304", "As 4.014 6.007 33.304", "Al 0.007 -0.004 34.725", "Al 0.006 4.004 34.726", "Al 4.014 -0.004 34.726", "Al 4.013 4.003 34.726", "As 2.010 -0.005 36.148", "As 2.010 4.002 36.148", "As 6.018 -0.005 36.148", "As 6.017 4.002 36.148", "Al 2.009 1.999 37.570", "Al 2.009 6.006 37.570", "Al 6.017 1.998 37.570", "Al 6.016 6.006 37.570", "As 0.005 1.999 38.992", "As 0.005 6.006 38.992", "As 4.013 1.999 38.992", "As 4.012 6.006 38.992", "Al 0.003 -0.005 40.415", "Al 0.003 4.003 40.414", "Al 4.011 -0.005 40.414", "Al 4.011 4.002 40.414", "As 2.007 -0.004 41.837", "As 2.007 4.003 41.836", "As 6.014 -0.004 41.837", "As 6.014 4.003 41.836", "Al 2.005 1.999 43.259", "Al 2.005 6.006 43.259", "Al 6.012 2.000 43.259", "Al 6.012 6.007 43.259", "As 0.001 2.001 44.681", "As 0.001 6.008 44.681", "As 4.009 2.000 44.681", "As 4.009 6.008 44.681", "Al -0.001 -0.003 46.103", "Al -0.001 4.005 46.103", "Al 4.007 -0.003 46.103", "Al 4.007 4.004 46.103", "As 2.002 -0.001 47.525", "As 2.003 4.005 47.525", "As 6.011 -0.002 47.526", "As 6.010 4.006 47.525", "Al 2.002 2.002 48.948", "Al 2.002 6.009 48.947", "Al 6.009 2.002 48.948", "Al 6.010 6.010 48.948", "As -0.002 2.003 50.370", "As -0.001 6.010 50.370", "As 4.006 2.003 50.370", "As 4.006 6.010 50.370", "Al -0.001 -0.001 51.793", "Al -0.001 4.007 51.792", "Al 4.006 -0.001 51.792", "Al 4.006 4.007 51.792", "As 2.002 -0.001 53.215", "As 2.002 4.007 53.215", "As 6.009 -0.001 53.215", "As 6.010 4.006 53.215", "Al 2.002 2.003 54.637", "Al 2.002 6.010 54.637", "Al 6.010 2.003 54.637", "Al 6.010 6.010 54.637", "As -0.002 2.002 56.054", "As -0.001 6.009 56.054", "As 4.006 2.002 56.054", "As 4.006 6.010 56.054"], "doped": ["Ga -0.011 0.013 0.698", "Ga -0.011 4.020 0.698", "Ga 3.996 0.013 0.698", "Ga 3.996 4.020 0.698", "As 1.992 0.014 2.113", "As 1.992 4.021 2.113", "As 6.000 0.014 2.113", "As 6.000 4.021 2.113", "Ga 1.992 2.018 3.528", "Ga 1.992 6.025 3.528", "Ga 5.999 2.018 3.528", "Ga 5.999 6.025 3.528", "As -0.012 2.018 4.944", "As -0.012 6.025 4.944", "As 3.995 2.018 4.944", "As 3.995 6.025 4.944", "Ga -0.013 0.014 6.359", "Ga -0.013 4.022 6.359", "Ga 3.995 0.014 6.359", "Ga 3.995 4.022 6.359", "As 1.991 0.015 7.774", "As 1.991 4.022 7.775", "As 5.998 0.015 7.774", "As 5.998 4.022 7.775", "Ga 1.990 2.019 9.190", "Ga 1.990 6.026 9.190", "Ga 5.998 2.019 9.190", "Ga 5.998 6.026 9.190", "As -0.013 2.019 10.606", "As -0.013 6.027 10.606", "As 3.994 2.019 10.605", "As 3.994 6.027 10.605", "Ga -0.013 0.016 12.022", "Ga -0.013 4.023 12.021", "Ga 3.994 0.016 12.022", "Ga 3.994 4.023 12.019", "As 1.991 0.016 13.438", "As 1.991 4.023 13.435", "As 5.997 0.016 13.438", "As 5.997 4.023 13.435", "Ga 1.991 2.021 14.852", "Ga 1.991 6.026 14.852", "Ga 5.997 2.021 14.852", "Ga 5.997 6.026 14.852", "As -0.013 2.022 16.266", "As -0.013 6.025 16.266", "As 3.994 2.021 16.269", "As 3.994 6.026 16.269", "Ga -0.013 0.017 17.676", "Ga -0.013 4.024 17.685", "Ga 3.995 0.016 17.683", "Ga 3.995 4.024 17.687", "As 1.987 0.016 19.094", "As 1.990 4.024 19.103", "As 6.002 0.016 19.094", "As 5.999 4.024 19.103", "Ga 1.990 2.015 20.514", "Ga 1.990 6.032 20.514", "Ga 6.002 2.015 20.514", "Ga 6.002 6.032 20.514", "As -0.011 2.018 21.936", "As -0.011 6.028 21.936", "As 3.996 2.011 21.924", "As 3.996 6.035 21.923", "Ga -0.011 0.016 23.354", "Ga -0.010 4.023 23.352", "Ga 3.997 0.016 23.351", "Ga 3.997 4.023 23.322", "As 1.993 0.015 24.774", "As 2.004 4.022 24.753", "As 6.001 0.015 24.775", "As 5.990 4.022 24.753", "Ga 2.005 2.028 26.178", "Ga 2.005 6.016 26.178", "Ga 5.990 2.028 26.178", "Ga 5.991 6.016 26.178", "As -0.009 2.083 27.579", "As -0.010 5.960 27.580", "As 3.998 2.021 27.615", "As 3.998 6.020 27.615", "Ge -0.009 0.014 29.040", "Al -0.009 4.021 29.061", "Al 3.998 0.013 29.023", "Al 3.998 4.020 29.040", "As 2.059 0.012 30.507", "As 2.000 4.019 30.469", "As 5.938 0.012 30.507", "As 5.997 4.019 30.469", "Al 2.005 2.025 31.906", "Al 2.006 6.013 31.907", "Al 5.992 2.025 31.906", "Al 5.991 6.013 31.907", "As -0.009 2.015 33.314", "As -0.009 6.022 33.314", "As 3.999 2.027 33.338", "As 3.999 6.010 33.338", "Al -0.009 0.011 34.740", "Al -0.009 4.018 34.742", "Al 3.999 0.011 34.743", "Al 3.999 4.018 34.774", "As 1.994 0.010 36.163", "As 1.986 4.018 36.175", "As 6.004 0.011 36.163", "As 6.011 4.018 36.175", "Al 1.991 2.011 37.589", "Al 1.991 6.024 37.589", "Al 6.006 2.011 37.589", "Al 6.006 6.024 37.589", "As -0.008 2.011 39.014", "As -0.008 6.024 39.013", "As 3.999 2.013 39.006", "As 3.999 6.022 39.006", "Al -0.009 0.010 40.436", "Al -0.009 4.018 40.430", "Al 3.999 0.010 40.428", "Al 3.999 4.018 40.426", "As 1.997 0.011 41.852", "As 1.996 4.018 41.849", "As 6.001 0.011 41.852", "As 6.001 4.018 41.849", "Al 1.996 2.015 43.270", "Al 1.996 6.021 43.270", "Al 6.001 2.015 43.270", "Al 6.001 6.021 43.270", "As -0.009 2.015 44.690", "As -0.009 6.022 44.690", "As 3.998 2.015 44.692", "As 3.998 6.022 44.692", "Al -0.009 0.011 46.110", "Al -0.009 4.018 46.111", "Al 3.998 0.011 46.111", "Al 3.998 4.018 46.112", "As 1.994 0.011 47.531", "As 1.994 4.019 47.532", "As 6.002 0.011 47.531", "As 6.002 4.019 47.532", "Al 1.994 2.015 48.952", "Al 1.994 6.023 48.952", "Al 6.002 2.015 48.952", "Al 6.002 6.023 48.952", "As -0.010 2.016 50.373", "As -0.010 6.023 50.373", "As 3.998 2.016 50.372", "As 3.998 6.023 50.372", "Al -0.010 0.012 51.793", "Al -0.010 4.019 51.793", "Al 3.997 0.012 51.793", "Al 3.997 4.019 51.792", "As 1.993 0.013 53.214", "As 1.993 4.020 53.214", "As 6.001 0.013 53.214", "As 6.001 4.020 53.214", "Al 1.993 2.016 54.634", "Al 1.993 6.024 54.634", "Al 6.000 2.016 54.634", "Al 6.000 6.024 54.634", "As -0.011 2.017 56.049", "As -0.011 6.024 56.049", "As 3.996 2.017 56.049", "As 3.996 6.024 56.049"]}, "run_times": ["r²SCAN relaxation in our DFT code, 19 runs (160 atoms): 205 to 604 s each on 16 vCPUs (AMD EPYC).", "search of the dopant's sites with the learned potential PET-MAD (160 atoms): 114 s on 16 vCPUs (Intel Xeon).", "r²SCAN single point in our DFT code, 12 runs (2 to 160 atoms): 5 to 177 s each on 16 vCPUs (AMD EPYC, Intel Xeon).", "r²SCAN single point in our DFT code, 13 runs (160 atoms): 164 to 589 s each on 32 vCPUs (AMD EPYC).", "HSE06 single point in our DFT code (160 atoms): 223 s on 60 vCPUs (Intel Xeon).", "HSE06 single point in our DFT code, 9 runs (160 atoms): 145 to 201 s each on 32 vCPUs (AMD EPYC).", "HSE06 single point in our DFT code, 2 runs (2 atoms): 8 to 9 s each on 16 vCPUs (AMD EPYC).", "r²SCAN relaxation in our DFT code, 4 runs (320 atoms): 137 to 380 s each on 32 vCPUs (AMD EPYC).", "r²SCAN single point in our DFT code, 4 runs (320 atoms): 325 to 1,387 s each on 60 vCPUs (AMD EPYC, Intel Xeon).", "r²SCAN band edges of a bulk crystal in our DFT code, 4 runs (2 atoms): 2 to 7 s each on 16 vCPUs (AMD EPYC).", "HSE06 band edges of a bulk crystal in our DFT code, 2 runs (2 atoms): 8 to 9 s each on 16 vCPUs (AMD EPYC)."]}